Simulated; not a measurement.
{"property": "capture of carriers at a defect's level", "host": "Hf₀.₅Zr₀.₅O₂ in hafnia's polar orthorhombic form, with Hf and Zr in alternate (001) planes", "formula": "HfZrO4", "space_group": "Pc", "defect": "N on a site of O next to Sr on a site of Hf", "symbol": "N_O–Sr_Hf", "level": "(+2/+1)", "lies_on": "site 2 of O's 4 kinds (2 Hf and 1 Zr at a mean 2.11 Å in the crystal)", "series": ["Capture at the levels of N_O–Sr_Hf in Hf₀.₅Zr₀.₅O₂ in hafnia's polar orthorhombic form, with Hf and Zr in alternate (001) planes", "Capture at the (+2/+1) level of N_O in Hf₀.₅Zr₀.₅O₂ in hafnia's polar orthorhombic form, with Hf and Zr in alternate (001) planes, alone and with a neighbouring defect", "Capture at the (+2/+1) level of Sr_Hf in Hf₀.₅Zr₀.₅O₂ in hafnia's polar orthorhombic form, with Hf and Zr in alternate (001) planes, alone and with a neighbouring defect"], "method": "Every value is calculated by DFT, and not measured, in our plane-wave PAW DFT code. Each is under its method's name: the screened hybrid HSE06; DD-r²SCAN, which is r²SCAN with a share of 1/ε∞ = 0.205 of unscreened exact exchange; the middle-range hybrid HISS; or plain r²SCAN, whose gap is too narrow. The cell has 144 sites, on r²SCAN's lattice, with one mean-value k-point and smooth cutoffs centred on 510 eV (HSE06 and HISS) and 540 eV (DD-r²SCAN and r²SCAN). Each charge's start came from a search of many sites, shapes and spins in r²SCAN and HSE06, on an earlier build. HSE06 relaxed those starts. To find two states that a downhill path joins, one charge's structure is then given the other charge and relaxed. Each method relaxed both states at those spins, and followed each along the line through the minima, with closed shells kept unpolarised. Lower electronic states were searched for at both minima's structures, and not at the other points. The points take a looser SCF tolerance than the default, which moved a test's energy by under 0.2 meV. Where the carrier leaves its orbital on the defect, the difference of the two curves is extended as a straight line. Levels have Kumagai and Oba's correction (Phys. Rev. B 89, 195205), and count from that method's own band edges. The ions beyond the cell are added, as a second vibration that a point charge displaces, to the relaxation energies, Huang–Rhys factors, light, barriers and cross-sections. Cross-sections follow Alkauskas, Yan and Van de Walle (Phys. Rev. B 90, 075202), on each method's anharmonic curves. All take HSE06's electron–phonon coupling with the bands within 26 meV of the edge, uncorrected for the cell's charge, and a point charge's Sommerfeld factor at HSE06's harmonic mean mass. That analysis is by our own code. There is no spin–orbit coupling, dispersion term, vibrational entropy or narrowing of the gap by vibrations.", "lab_check": {"result": "This kind missed most of the marks that were set before it was compared with measurements. Only its levels passed. The figures are HSE06's, mostly for Si, Ge and GaN, and no gate oxide or silicon nitride was checked.", "levels": "Passed in HSE06 and DD-r²SCAN, and missed in the other two. 55 of 57 were found, and missed by 0.13 eV on average (10% of the gap), and by up to 0.67. DD-r²SCAN's missed by 0.13, HISS's by 0.18 and r²SCAN's by 0.28. Differences within a host missed by 0.14 eV, which is 90% of their mean size, though those over 0.2 eV had the right sign in 93% of pairs. The only three in oxides (Ga₂O₃ and ZnO) were all about 0.4 eV too shallow (34 to 71% of their depth). HSE06's gaps of GaN and AlN are 8% too narrow, and the other hybrids' 5 to 16% too wide. Oxides' gaps may be further off.", "relaxation_energies": "Missed. 20 were too large by 0.17 eV on average (53% of the measured mean), as an offset and not a factor, and the other hybrids' were larger still. In GaN about 0.07 eV of that comes from how the measured ones are defined. Changes within a host were good to 28%, and those over 0.1 eV had the right sign in 96% of pairs. Ten phonon energies were 37% too low, largely as they leave out the ions beyond the cell.", "light": "Missed. All 16 energies were too low, by 0.45 eV on average (17%; DD-r²SCAN's missed by 12% and HISS's by 11%) and by up to 1.3 in ZnO, though changes over 0.2 eV within a host all had the right sign. Ten widths in GaN were within 11% on average, but their order was unreliable.", "cross_sections": "Missed badly. 30 of 44 got a value. The 16 that release under three times their relaxation energy were off by a median factor of 10, and by up to 10⁵. The other 14 were off by a median factor of about 6,000, and by up to 10¹⁰ or more, nearly all too low, as were all 7 at attractive centres.", "barriers": "Missed. The cross-sections' own had a value for only 11, which missed by 0.02 eV on average, or as much as their size. Of the 16 classical barriers on the curves, 8 were under 0.1 eV, and the rest were 0.12 to 2.3 eV. So a high barrier or a small cross-section here doesn't show that the real capture is slow."}, "known_error": "A random sample, of 69 levels of 25 defects, was repeated in HSE06 in a cell about twice as large, at one k-point. In gaps over 2 eV the levels moved by 0.3% of the gap on average, the relaxation energies by 1.5% of their mean and the barriers by 5% of theirs. In narrower gaps those were 1.3%, 7% and 27%, the last mostly in a few cases. Cross-sections typically moved under twofold, but at worst by over 10⁵ (in Ge). By the later, fuller set of those repeats, about one in nine distances between the minima, and one in seven Huang–Rhys factors, moved by 10% or more. Searching 26 crossings in all coordinates changed their barriers by about 20% of their mean, and lowered 5 by over 0.1 eV. In a small cell, VASP's HSE06 repeated 172 sums of the two relaxation energies to 0.3% of their mean in the wider gaps, and to 0.5% in the narrower. In one more it ended in another electronic state, and was 55% higher. A barrier that rests on an extended curve is rough. Searching 61 defects again, with three times the random moves, found a lower state at 7 of their 183 stable charges (4%).", "definitions": "Q is the mass-weighted distance along the straight line from the higher charge's minimum (x = 0) to the lower's (x = 1). A charge's relaxation energy is its energy at the other's structure above its own minimum. Its phonon energy is from the cell's curvature along Q about that minimum, and its Huang–Rhys factor counts the phonons in its relaxation. A barrier on the curves is the least classical energy at which the two states meet, with the carrier at its band's edge. Tunnelling or a crossing off the line can make a real activation energy far lower, and a repulsive centre's field adds to it. Marcus's is (released − λ)²/4λ, for the mean relaxation energy λ, where the two are within twofold. A capture is inverted if it releases more than the final charge's relaxation energy. Light's energies are vertical ones, between the level and that band's edge. They're given where they lie in the gap and both charges keep the carrier on the defect, and don't show that it glows. A width is at half height, for a Gaussian. It takes one vibration along the line for all those in the cell, and so is narrower than they would give wherever soft and stiff ones both take part. A cross-section is for direct capture by many phonons alone, into one final structure, and is the coefficient over √(3kT/m), with the density-of-states mass. It leaves out capture through excited or hydrogen-like states, other vibrations, Auger capture and light, so a real one can be far larger. The carrier is taken to be in its band, though many oxides trap holes by themselves. A host's atom between the sites, with an empty site beside it, has sometimes just swung aside by about 1 Å, with its bonds whole. A small v is a vacancy.", "notes_with_values_in_HSE06_unless_they_name_another_method": ["In this host HSE06 traps a hole with no defect, about 0.35 eV from its band's edge. So a defect binds one only by as much as its level is deeper than that.", "Some of these results are doubtful; see the notes after them."], "band_gap_eV": {"HSE06": 5.62, "DD-r²SCAN": 6.33, "HISS": 6.49, "r²SCAN": 4.47}, "level_above_valence_band_eV": {"HSE06": 1.62, "DD-r²SCAN": 1.96, "HISS": 2.15, "r²SCAN": 0.82}, "distance_between_the_minima_u½Å": {"HSE06": 3.25, "DD-r²SCAN": 3.17, "HISS": 3.17, "r²SCAN": 3.07}, "longest_move_of_an_atom_Å": {"HSE06": 0.21, "DD-r²SCAN": 0.2, "HISS": 0.21, "r²SCAN": 0.21}, "part_of_each_relaxation_energy_from_ions_beyond_the_cell_eV": 0.29, "states": [{"charge": 2, "net_spin_μB": 1, "structure_in_HSE06": "One N lies between the sites, with 2 O at 1.31 to 1.34 Å, 1 Zr at 2.23 Å, 1 Sr at 2.53 Å and 1 Hf at 2.65 Å. One Sr lies on a 7-fold site of Hf, with 7 O at 2.26 to 2.79 Å and 1 N at 2.53 Å. A 3-fold site of O is empty, 1.67 Å from the N and 1.88 Å from the Sr. Those two atoms are 2.53 Å apart.", "relaxation_is_a_rough_one_from_an_extended_curve_in": "r²SCAN", "relaxation_energy_eV": {"HSE06": 1.4, "DD-r²SCAN": 1.44, "HISS": 1.52, "r²SCAN": 1.22}, "phonon_energy_meV": {"HSE06": 30, "DD-r²SCAN": 31, "HISS": 32, "r²SCAN": 30}, "Huang_Rhys_factor": {"HSE06": 41.0, "DD-r²SCAN": 41.0, "HISS": 43.0, "r²SCAN": 35.0}}, {"charge": 1, "net_spin_μB": 0, "structure_in_HSE06": "One N lies between the sites, with 2 O at 1.43 to 1.45 Å, 1 Zr at 2.18 Å, 1 Sr at 2.41 Å and 1 Hf at 2.55 Å. One Sr lies on a 7-fold site of Hf, with 7 O at 2.27 to 2.80 Å and 1 N at 2.41 Å. A 3-fold site of O is empty, 1.52 Å from the N and 1.88 Å from the Sr. Those two atoms are 2.41 Å apart.", "relaxation_energy_eV": {"HSE06": 1.42, "DD-r²SCAN": 1.46, "HISS": 1.51, "r²SCAN": 1.32}, "phonon_energy_meV": {"HSE06": 31, "DD-r²SCAN": 32, "HISS": 33, "r²SCAN": 31}, "Huang_Rhys_factor": {"HSE06": 40.0, "DD-r²SCAN": 40.0, "HISS": 41.0, "r²SCAN": 37.0}}], "electron_capture": {"reaction": "N_O–Sr_Hf(+2) + e⁻ → N_O–Sr_Hf(+1)", "centre": "attractive", "energy_released_eV": {"HSE06": 4.0, "DD-r²SCAN": 4.37, "HISS": 4.35, "r²SCAN": 3.64}, "Marcus's_barrier_eV": {"HSE06": 1.19, "DD-r²SCAN": 1.47, "HISS": 1.32, "r²SCAN": 1.11}, "emitted_light_eV": {"HSE06": 2.58, "DD-r²SCAN": 2.91, "HISS": 2.83, "r²SCAN": 2.32}, "its_width_at_0_K_eV": {"HSE06": 0.55, "DD-r²SCAN": 0.56, "HISS": 0.57, "r²SCAN": 0.54}, "absorbed_light_that_frees_the_carrier_eV": {"HSE06": 5.4, "DD-r²SCAN": 5.81, "HISS": 5.86}, "doubts_on_the_cross_section": "An attractive centre often captures much faster through its hydrogen-like states.", "direct_multiphonon_cross_section_at_300_K_cm²": {"HSE06": "under 1e-24", "DD-r²SCAN": "under 1e-24", "HISS": "under 1e-24", "r²SCAN": 9.5e-24}, "in_HSE06": {"coupling_eV_per_u½Å": 0.062, "coupling_taken_at": "N_O–Sr_Hf(+1)", "Sommerfeld_factor_at_300_K": 18.0}}, "hole_capture": {"reaction": "N_O–Sr_Hf(+1) + h⁺ → N_O–Sr_Hf(+2)", "centre": "repulsive", "energy_released_eV": {"HSE06": 1.62, "DD-r²SCAN": 1.96, "HISS": 2.15, "r²SCAN": 0.82}, "barrier_rests_on_an_extended_curve_in": "HSE06 and r²SCAN", "barrier_on_the_curves_eV": {"HSE06": 0.01, "DD-r²SCAN": 0.05, "HISS": 0.07, "r²SCAN": 0.04}, "Marcus's_barrier_eV": {"HSE06": 0.01, "DD-r²SCAN": 0.05, "HISS": 0.07, "r²SCAN": 0.04}, "emitted_light_eV": {"HSE06": 0.22, "DD-r²SCAN": 0.52, "HISS": 0.63}, "absorbed_light_that_frees_the_carrier_eV": {"HSE06": 3.04, "DD-r²SCAN": 3.42, "HISS": 3.66, "r²SCAN": 2.14}, "doubts_on_the_cross_section": "The coupling along the line is very weak, as it is where symmetry forbids it, so other vibrations, or a band just past the edge, may carry the capture.", "direct_multiphonon_cross_section_at_300_K_cm²": {"HSE06": 1.4e-18, "DD-r²SCAN": 4.2e-19, "HISS": 2.4e-19, "r²SCAN": 4.1e-19}, "its_range_among_the_hybrids_in_decades": 0.8, "in_HSE06": {"coupling_eV_per_u½Å": 0.0018, "coupling_taken_at": "N_O–Sr_Hf(+2)", "Sommerfeld_factor_at_300_K": 0.016, "coefficient_at_300_K_cm³_per_s": 1e-11, "cross_section_cm²": {"150 K": 4.2e-19, "450 K": 2.2e-18}, "its_activation_energy_near_300_K_eV": 0.03}}, "agreement_between_methods": {"the_level_lies": {"in the gap's lower half": "HSE06, DD-r²SCAN, HISS and r²SCAN"}, "the_lower_barrier_on_the_curves_is": {"the hole's": "HSE06, DD-r²SCAN, HISS and r²SCAN"}, "the_electron's_capture_is": {"inverted": "HSE06, DD-r²SCAN, HISS and r²SCAN"}, "the_hole's_capture_is": {"inverted": "HSE06, DD-r²SCAN and HISS", "not inverted": "r²SCAN"}, "range_of_λ_among_the_hybrids_as_percent_of_its_mean": 7}, "atoms_in_HSE06": {"orbital_that_takes_the_carrier": "By Löwdin's projections at x = 0.5 and one k-point, which can make like atoms differ, it has 50% on N1 (mostly p), 16% on O1 (mostly p), 13% on O2 (mostly p) and 5% on Zr1 (mostly d), and 1% on the half of the atoms that is furthest from the defect.", "bonds_and_near_distances_that_change_most_Å_from_+2_to_+1": ["Zr1–O2 2.476 → 2.274", "O11–Zr1 3.004 → 3.150", "Zr2–O1 2.441 → 2.316", "O1–N1 1.314 → 1.434", "N1–Sr1 2.531 → 2.414", "Hf3–O2 2.354 → 2.241"], "columns": "atom | place at x = 0, in Å from the defect's middle | move to x = 1, in Å | moments at x = 0 and 1, in μB | Bader charges likewise", "nearest_atoms": ["N1 | 0.81 0.89 -0.46 | -0.14 0.01 0.16 | 0.49 0.00 | 0.11 -0.28", "Sr1 | -0.07 -1.23 0.61 | 0.03 0.02 0.01 | 0.01 0.00 | 1.60 1.60", "O1 | 1.83 0.08 -0.30 | 0.00 -0.02 -0.09 | 0.18 0.00 | -0.81 -0.93", "O2 | 1.23 2.16 -0.56 | -0.09 0.07 -0.05 | 0.17 0.00 | -0.87 -0.98", "O3 | -1.42 2.37 -0.77 | -0.02 0.08 0.04 | 0.00 0.00 | -1.40 -1.40", "Hf1 | -2.65 1.44 0.64 | 0.01 0.01 0.00 | 0.00 0.00 | 2.74 2.74", "O5 | 0.82 -0.21 2.58 | -0.03 -0.04 0.08 | 0.00 0.00 | -1.34 -1.33", "O6 | -1.56 -2.46 -0.81 | 0.01 0.01 0.01 | 0.00 0.00 | -1.37 -1.37", "O7 | 1.42 -2.73 1.89 | 0.01 -0.01 0.01 | 0.00 0.00 | -1.37 -1.37", "O8 | 1.32 -2.71 -0.80 | 0.00 -0.01 0.01 | 0.00 0.00 | -1.39 -1.39", "O9 | -3.19 -0.29 -0.21 | -0.01 0.00 0.01 | 0.00 0.00 | -1.39 -1.39", "O10 | -1.82 0.27 2.18 | -0.01 0.01 0.01 | 0.00 0.00 | -1.40 -1.40", "Hf2 | 3.06 1.52 0.77 | -0.12 -0.06 -0.06 | 0.01 0.00 | 2.74 2.76", "Hf3 | 0.15 3.82 0.72 | -0.01 -0.04 -0.05 | 0.01 0.00 | 2.77 2.78", "Zr2 | 2.47 -1.43 -2.11 | -0.01 0.04 0.03 | 0.01 0.00 | 2.73 2.74", "O11 | -0.71 0.42 -5.16 | -0.01 -0.03 -0.04 | 0.00 0.00 | -1.38 -1.38"]}, "curves_in_HSE06": {"columns": "x | Q in u½Å | the cell's energy in eV above its own minimum, of N_O–Sr_Hf(+2) | of N_O–Sr_Hf(+1). Brackets mark a point that the curve leaves out, as one charge's electrons are changing their state there or before it, and a dash one that wasn't obtained.", "points": ["-1.64 | -5.33 | 2.584 | (6.143)", "-1.18 | -3.82 | 1.382 | 4.490", "-0.75 | -2.44 | 0.586 | 3.118", "-0.35 | -1.15 | 0.135 | 1.980", "0.00 | 0.00 | 0.000 | 1.131", "0.25 | 0.81 | 0.070 | 0.653", "0.50 | 1.62 | 0.281 | 0.297", "0.75 | 2.44 | 0.632 | 0.075", "1.00 | 3.25 | 1.113 | 0.000", "1.34 | 4.36 | (1.913) | 0.145", "1.69 | 5.50 | (2.427) | 0.602", "2.05 | 6.68 | – | 1.399", "2.44 | 7.92 | – | 2.594"]}, "host_crystal": {"primitive_cell_Å": ["0.0000 5.0511 0.0000", "-0.0077 0.0000 5.0781", "5.2654 0.0000 -0.0080"], "supercell_matrix": [[-2, 1, -1], [1, -2, -1], [-1, -2, 1]], "nearest_image_Å": 12.5, "means_over_directions_in_r²SCAN": {"optical_permittivity": 4.88, "static_permittivity": 23.6, "mean_longitudinal_optical_phonon_meV": 83}, "masses_of_one_band_and_valley_in_HSE06": {"electron": {"density_of_states": 1.8, "harmonic_mean": 1.8}, "hole": {"density_of_states": 2.5, "harmonic_mean": 1.7}}}, "notes_on_the_results": {"notes_with_values_in_HSE06_unless_they_name_another_method": ["In N_O–Sr_Hf(+2), N has left its site.", "In N_O–Sr_Hf(+1), N has left its site."]}, "run_times": ["HSE06 relaxation and search for lower electronic states in our DFT code, 3 runs (144 atoms): 33 to 39 s each on one H100.", "HSE06 in our DFT code: both charges' relaxations, the points of both curves, and the searches for lower electronic states (144 atoms): 230 s on one H100.", "HSE06 relaxation of the perfect supercell, and band edges in the primitive cell, in our DFT code (144 atoms): 24 s on one H200.", "HSE06 electron–phonon couplings with the band edges in our DFT code (144 atoms): 134 s on one H100.", "DD-r²SCAN in our DFT code: both charges' relaxations, the points of both curves, and the searches for lower electronic states (144 atoms): 257 s on one H100.", "DD-r²SCAN relaxation of the perfect supercell, and band edges in the primitive cell, in our DFT code (144 atoms): 24 s on one H200.", "HISS in our DFT code: both charges' relaxations, the points of both curves, and the searches for lower electronic states (144 atoms): 258 s on one H100.", "HISS relaxation of the perfect supercell, and band edges in the primitive cell, in our DFT code (144 atoms): 34 s on one H200.", "r²SCAN in our DFT code: both charges' relaxations, the points of both curves, and the searches for lower electronic states (144 atoms): 798 s on 32 vCPUs (Intel Xeon 6975P-C).", "r²SCAN relaxation of the perfect supercell, and band edges in the primitive cell, in our DFT code (144 atoms): 17 s on 32 vCPUs (AMD EPYC)."]}